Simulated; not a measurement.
{"material": "amorphous SiO₂/largely crystalline HfO₂ with an oxide layer of 50% Nd and 50% Sc, at 3.6×10¹⁴ cations/cm²", "family": "thinner and thicker dipole layers between amorphous silica and largely crystalline hafnia", "design": {"dopant": "Sc", "codopant": "Nd", "share": 50, "cations": 4}, "added_cations_1e14_per_cm2": {"Nd": 1.81, "Sc": 1.81}, "method": "Learned potentials made this structure. NEP89 quenched the two films, and PET-MAD relaxed them, and then, with every mass set to 25 u, melted the middle of the stack at 5000 K, held it at 3200 K for 4.5 ps, cooled it to 1400 K in 9 ps and then to 100 K, and relaxed it. r²SCAN in our DFT code at 500 eV (PAW, Γ point, dipole correction) then relaxed it for up to 12 steps, towards 0.12 eV/Å. Atoms tagged 0 stayed where the potentials put them, and those tagged 2 moved as one body. The undoped stacks' and crystalline oxides' values were calculated beforehand in our DFT code, with the same PAW files. A threshold shift is the vacuum step of a blank, which is the same stack with a layer of HfO₂, less this stack's. The learned potential is poor for open 4f shells, so it melted La in place of Nd, and only the DFT relaxation tells the two apart. There Nd is trivalent, with its 4f electrons held in the core, so their levels are left out of the gap. The blank's layer has as many cations as this one. What HSE06 adds to the blank is taken from a blank with eight. No cell was tested for whether bonds still join the silica to the hafnia.", "check_against_measurements": "At this dose the method failed its check. With La, Al and Y, mean shifts from the blank were 0.165 V off, where predicting no shift gives 0.166, though the three came out in the measured order. From the stack with no layer, which wasn't the check's zero, they were 0.05 V off. The measured values were interpolated or scaled from other doses, and the other elements and quantities are unchecked at this one. No measured shift was compared for Nd. Measured with Sc alone, in other stacks: −0.05 V for a whole film of its oxide, with fixed charge taken out (Adachi et al., ECS Transactions 11(4), 157, 2007).", "limits": "There is no silicon channel, gate metal or fixed charge, and the layer was put at the interface by hand. The potentials have no explicit long-range electrostatics. PET-MAD's energies favour large dipoles more than r²SCAN's do, so it probably exaggerates differences between layers. The slab's free faces can set its gap. The melt's height is fixed by an assumed volume for each oxide, which the added thickness mostly repeats.", "note": "This is one small glass. Its step scatters from glass to glass by 0.6 to 1.2 V, depending on the layer, so only the mean of many is a prediction. A state's shares are as our DFT code divides it among the atoms, and another division would give other shares.", "caution": "Some of these results are doubtful; see the notes after them.", "zero_of_the_shifts": "The blank only adds HfO₂ to HfO₂, which should shift nothing, yet its vacuum step lies 0.21 ± 0.05 V from that of the stack with no layer, for an unknown cause. So the zero of these shifts is unsure by about that much, and those from the blank were mostly more negative than the measured ones.", "threshold_shift_of_all_cells_V": {"mean": -0.239, "standard_error": 0.07, "cells": 127, "mean_from_the_stack_with_no_layer": -0.028}, "r2SCAN": {"vacuum_step_hafnia_less_silica_eV": -1.116, "slab_gap_eV": 4.029, "highest_filled_state_shares": {"O": 0.94, "Si": 0.02, "Hf": 0.0, "Sc": 0.03, "Nd": 0.0}, "lowest_empty_state_shares": {"O": 0.4, "Si": 0.0, "Hf": 0.59, "Sc": 0.01, "Nd": 0.0}, "threshold_shift_V": 0.602, "largest_force_left_eV_per_angstrom": 0.085, "dopants": {"Nd": {"effective_coordination_number": 5.48, "oxygen_bond_angstrom": 2.42, "share_of_its_oxygens_on_Si": 0.38, "share_of_its_oxygens_on_Hf": 0.77}, "Sc": {"effective_coordination_number": 4.37, "oxygen_bond_angstrom": 2.037, "share_of_its_oxygens_on_Si": 0.56, "share_of_its_oxygens_on_Hf": 0.44}}, "Si_O_Si_bridges": 43, "oxygens_on_one_Si": 10, "O_O_bonds": 0}, "structure_from_the_learned_potentials": {"cell_angstrom": [10.5, 10.5, 28.0], "elements": "O O O Si O O Si O O Si Si Si O O Si Si O Si O Si O Si Si Si O O Si O Si O O O Si Si O O Si O O Si O O Si O O O O O O O O O O Si O Si Si O O Si O O O O O O O O Si O O O O Hf Hf O O O O O O O O Hf Hf O O Hf O O O Hf O O O O Hf Hf O O O O Hf O Hf O O O Hf O Hf Hf O O O O O Hf Hf Hf O O O Hf Hf O O Hf O Hf O O O Hf O Hf O O O O Hf O Hf O O Sc O O O O Nd O Sc Nd", "tags": "0110111100111100010000100000110111010111101111010000110011100111100010102121122122212112121111111122221112222122121112211221221112222211211222111111111111", "positions_angstrom": [[9.99, 1.163, 5.442], [7.22, 1.239, 11.096], [5.37, 5.373, 12.016], [6.334, 0.602, 7.231], [10.206, 8.241, 9.433], [8.798, 5.84, 13.984], [3.346, 7.204, 15.644], [0.559, 9.685, 11.398], [8.33, 4.993, 7.934], [7.31, 4.896, 9.198], [0.095, 1.847, 9.376], [4.409, 8.781, 9.9], [8.317, 9.425, 10.76], [0.013, 3.062, 10.439], [10.016, 8.405, 7.822], [2.273, 7.023, 7.052], [2.165, 5.665, 6.154], [8.724, 6.399, 12.448], [5.89, 4.426, 8.518], [10.462, 2.546, 6.231], [2.137, 4.033, 8.223], [7.879, 7.685, 6.008], [4.368, 4.174, 11.577], [8.198, 4.75, 6.317], [9.816, 9.944, 7.321], [5.176, 10.099, 6.679], [4.969, 8.501, 6.901], [7.59, 0.715, 6.213], [6.901, 2.835, 11.263], [6.942, 6.256, 9.958], [8.616, 7.689, 7.446], [5.335, 3.045, 10.937], [0.134, 4.458, 11.269], [9.806, 8.759, 10.919], [2.608, 6.528, 8.577], [7.729, 3.626, 10.109], [9.007, 10.452, 5.996], [0.698, 4.287, 12.752], [3.493, 4.741, 10.35], [7.883, 0.286, 9.955], [2.899, 0.217, 11.946], [3.49, 7.952, 6.457], [6.064, 6.618, 11.291], [9.694, 7.722, 12.208], [9.297, 0.932, 9.594], [5.063, 1.415, 12.883], [8.546, 9.016, 5.245], [9.216, 5.287, 11.394], [6.987, 0.029, 8.596], [0.841, 7.789, 7.101], [8.214, 6.169, 5.474], [1.482, 3.083, 5.87], [4.883, 7.65, 10.948], [4.596, 0.119, 12.038], [6.249, 7.796, 6.163], [5.566, 3.624, 7.119], [2.312, 5.164, 9.381], [7.244, 7.054, 12.307], [1.44, 0.963, 9.724], [2.477, 4.132, 6.638], [10.492, 2.224, 7.813], [7.386, 3.373, 12.707], [5.011, 10.191, 10.506], [2.792, 9.112, 9.893], [3.502, 3.712, 12.82], [5.664, 2.043, 7.432], [4.088, 3.887, 6.491], [4.992, 8.235, 8.49], [1.92, 10.252, 10.696], [6.736, 4.058, 6.07], [1.005, 5.413, 10.282], [9.41, 3.754, 5.887], [3.532, 0.367, 20.742], [8.75, 0.132, 18.623], [2.119, 5.624, 21.226], [9.99, 6.679, 16.752], [2.363, 7.277, 17.023], [8.74, 2.125, 22.706], [8.742, 9.121, 22.707], [2.319, 5.668, 19.14], [1.004, 0.374, 20.941], [6.255, 3.875, 20.942], [0.682, 9.125, 22.753], [6.612, 1.959, 16.892], [10.036, 0.373, 22.334], [5.266, 3.291, 17.628], [0.821, 9.339, 15.465], [2.12, 9.124, 21.227], [7.288, 0.119, 17.295], [8.741, 5.625, 22.709], [4.858, 6.886, 16.246], [8.868, 4.007, 18.608], [7.895, 2.144, 18.835], [7.274, 9.255, 14.926], [7.516, 5.543, 18.948], [4.995, 8.85, 18.169], [3.685, 7.526, 18.692], [5.774, 8.951, 16.36], [8.783, 7.368, 20.749], [3.49, 9.122, 22.7], [8.784, 0.369, 20.75], [0.682, 2.125, 22.754], [1.213, 9.633, 17.397], [2.168, 8.899, 19.062], [0.974, 5.602, 17.582], [6.256, 0.376, 20.941], [3.53, 3.871, 20.743], [1.002, 3.874, 20.938], [4.783, 7.374, 22.328], [10.475, 3.75, 17.411], [7.372, 9.125, 21.234], [2.118, 2.125, 21.226], [4.818, 5.752, 18.569], [5.93, 2.124, 22.755], [7.402, 2.081, 15.066], [7.731, 8.982, 19.225], [0.043, 0.883, 17.795], [4.783, 0.373, 22.327], [10.036, 3.873, 22.332], [7.671, 4.077, 14.529], [2.359, 2.457, 18.977], [1.005, 7.373, 20.94], [6.257, 7.375, 20.943], [3.665, 4.005, 18.647], [4.783, 3.874, 22.327], [5.93, 5.623, 22.755], [3.753, 8.771, 15.38], [6.225, 5.517, 17.102], [7.309, 7.31, 16.979], [7.37, 2.125, 21.233], [3.488, 2.122, 22.697], [3.49, 5.625, 22.698], [0.683, 5.623, 22.753], [10.036, 7.373, 22.332], [2.505, 0.563, 16.886], [8.755, 7.296, 18.524], [3.532, 7.37, 20.742], [5.304, 0.542, 15.778], [9.812, 8.973, 17.893], [8.781, 3.872, 20.75], [7.371, 5.625, 21.235], [5.93, 9.126, 22.754], [1.475, 2.31, 17.134], [2.637, 6.15, 14.69], [2.478, 4.23, 17.001], [2.16, 4.224, 14.065], [6.087, 4.856, 15.156], [7.792, 3.991, 16.824], [10.073, 5.693, 19.048], [5.08, 9.547, 13.137], [9.329, 8.164, 15.143], [1.824, 2.46, 15.113], [6.408, 0.416, 14.062], [2.956, 0.374, 14.625]]}, "structure_after_r2SCAN": {"cell_angstrom": [10.5, 10.5, 28.0], "elements": "O O O Si O O Si O O Si Si Si O O Si Si O Si O Si O Si Si Si O O Si O Si O O O Si Si O O Si O O Si O O Si O O O O O O O O O O Si O Si Si O O Si O O O O O O O O Si O O O O Hf Hf O O O O O O O O Hf Hf O O Hf O O O Hf O O O O Hf Hf O O O O Hf O Hf O O O Hf O Hf Hf O O O O O Hf Hf Hf O O O Hf Hf O O Hf O Hf O O O Hf O Hf O O O O Hf O Hf O O Sc O O O O Nd O Sc Nd", "tags": "0110111100111100010000100000110111010111101111010000110011100111100010102121122122212112121111111122221112222122121112211221221112222211211222111111111111", "positions_angstrom": [[9.99, 1.163, 5.442], [7.204, 1.205, 11.085], [5.37, 5.341, 12.01], [6.334, 0.602, 7.231], [10.2, 8.211, 9.426], [8.771, 5.809, 13.927], [3.285, 7.132, 15.466], [0.535, 9.669, 11.369], [8.33, 4.993, 7.934], [7.31, 4.896, 9.198], [0.09, 1.829, 9.366], [4.378, 8.752, 9.889], [8.308, 9.403, 10.746], [0.022, 3.037, 10.428], [10.016, 8.405, 7.822], [2.273, 7.023, 7.052], [2.165, 5.665, 6.154], [8.699, 6.369, 12.399], [5.89, 4.426, 8.518], [10.462, 2.546, 6.231], [2.137, 4.033, 8.223], [7.879, 7.685, 6.008], [4.363, 4.153, 11.548], [8.198, 4.75, 6.317], [9.816, 9.944, 7.321], [5.176, 10.099, 6.679], [4.969, 8.501, 6.901], [7.59, 0.715, 6.213], [6.892, 2.807, 11.216], [6.927, 6.25, 9.954], [8.616, 7.689, 7.446], [5.33, 3.026, 10.898], [0.122, 4.433, 11.257], [9.791, 8.732, 10.906], [2.608, 6.528, 8.577], [7.728, 3.593, 10.065], [9.007, 10.452, 5.996], [0.628, 4.233, 12.755], [3.525, 4.756, 10.317], [7.884, 0.266, 9.946], [2.854, 0.212, 11.902], [3.49, 7.952, 6.457], [6.038, 6.599, 11.284], [9.676, 7.696, 12.19], [9.295, 0.916, 9.594], [5.012, 1.394, 12.825], [8.546, 9.016, 5.245], [9.203, 5.276, 11.334], [6.987, 0.029, 8.596], [0.841, 7.789, 7.101], [8.214, 6.169, 5.474], [1.482, 3.083, 5.87], [4.85, 7.624, 10.938], [4.544, 0.108, 11.975], [6.249, 7.796, 6.163], [5.566, 3.624, 7.119], [2.318, 5.162, 9.379], [7.227, 7.047, 12.285], [1.431, 0.93, 9.674], [2.477, 4.132, 6.638], [10.492, 2.224, 7.813], [7.406, 3.335, 12.642], [4.971, 10.179, 10.454], [2.76, 9.076, 9.873], [3.465, 3.65, 12.75], [5.664, 2.043, 7.432], [4.088, 3.887, 6.491], [4.992, 8.235, 8.49], [1.889, 10.224, 10.657], [6.736, 4.058, 6.07], [1.021, 5.388, 10.299], [9.41, 3.754, 5.887], [3.45, 0.242, 20.551], [8.665, 0.011, 18.43], [2.037, 5.499, 21.036], [9.912, 6.537, 16.579], [2.288, 7.162, 16.836], [8.658, 2.0, 22.516], [8.66, 8.996, 22.517], [2.229, 5.543, 18.948], [0.922, 0.25, 20.751], [6.173, 3.751, 20.751], [0.6, 9.0, 22.563], [6.515, 1.851, 16.748], [9.954, 0.249, 22.143], [5.188, 3.212, 17.448], [0.732, 9.205, 15.262], [2.038, 8.999, 21.036], [7.172, -0.0, 17.147], [8.659, 5.501, 22.518], [4.795, 6.794, 16.06], [8.791, 3.901, 18.438], [7.814, 2.029, 18.646], [7.234, 9.216, 14.791], [7.43, 5.443, 18.774], [4.92, 8.732, 17.998], [3.596, 7.423, 18.508], [5.719, 8.856, 16.199], [8.701, 7.244, 20.559], [3.408, 8.997, 22.509], [8.702, 0.244, 20.56], [0.6, 2.0, 22.564], [1.132, 9.492, 17.174], [2.064, 8.769, 18.872], [0.886, 5.471, 17.402], [6.174, 0.252, 20.751], [3.448, 3.746, 20.553], [0.92, 3.749, 20.748], [4.701, 7.249, 22.138], [10.396, 3.614, 17.252], [7.29, 9.0, 21.044], [2.036, 2.0, 21.036], [4.72, 5.649, 18.383], [5.848, 1.999, 22.564], [7.374, 1.993, 14.967], [7.677, 8.859, 19.039], [-0.042, 0.746, 17.592], [4.701, 0.248, 22.136], [9.954, 3.748, 22.142], [7.668, 4.012, 14.467], [2.276, 2.347, 18.78], [0.923, 7.248, 20.75], [6.175, 7.251, 20.753], [3.567, 3.902, 18.447], [4.701, 3.749, 22.137], [5.848, 5.499, 22.565], [3.685, 8.703, 15.252], [6.138, 5.429, 16.94], [7.238, 7.217, 16.796], [7.288, 2.0, 21.043], [3.406, 1.997, 22.506], [3.408, 5.5, 22.508], [0.601, 5.498, 22.563], [9.954, 7.248, 22.142], [2.433, 0.423, 16.739], [8.678, 7.182, 18.338], [3.45, 7.245, 20.551], [5.233, 0.484, 15.631], [9.691, 8.857, 17.618], [8.699, 3.748, 20.56], [7.289, 5.5, 21.045], [5.848, 9.001, 22.564], [1.385, 2.157, 16.952], [2.597, 6.094, 14.487], [2.398, 4.114, 16.774], [2.138, 4.133, 14.022], [6.047, 4.77, 14.992], [7.728, 3.922, 16.675], [9.993, 5.577, 18.874], [5.009, 9.52, 13.065], [9.247, 8.061, 15.035], [1.775, 2.3, 14.95], [6.412, 0.375, 13.933], [3.007, 0.305, 14.516]]}, "notes_on_the_results": {"known_limit": "Where our DFT code holds a lanthanide's 4f shell in the core, it uses pslibrary's PAW files with an added f projector. That projector was set by agreement with VASP, so a repeat in VASP isn't wholly independent. "}, "run_times": ["melt and quench of 2 cells with the learned potential PET-MAD, 64 runs (154 atoms): 2,997 to 4,966 s each on 4 vCPUs (AMD EPYC, Intel Xeon).", "r²SCAN relaxation in our DFT code, 128 runs (154 atoms): 98 to 805 s each on 16 vCPUs (AMD EPYC, Intel Xeon).", "HSE06 single point in our DFT code, 4 runs (154 atoms): 372 to 585 s each on 16 vCPUs (AMD EPYC)."]}